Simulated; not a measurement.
{"formula": "LaAgGa3", "space_group": "I-4m2", "property": "electric field gradients and quadrupole couplings", "method": {"name": "r²SCAN", "program": "dft", "known_error": "In our tests on 74 crystals, 83 quadrupole couplings of various elements lay typically 10% from the measured ones, and within 25% four times in five, though small ones can be far off."}, "notes": ["The gradients are for atoms at rest. Vzz is the tensor's principal value of largest size. A coupling is the size of eQVzz/h, for the isotope's tabulated quadrupole moment Q (Stone, IAEA, INDC(NDS)-0833, 2021). A site's number counts its element's sites in the structure's order."], "caution": "Some of these results are doubtful; see the notes after them.", "structure": {"cell": {"a": 4.338, "c": 10.858}, "sites": [["La", "2a", 0, 0, 0], ["Ag", "2c", 0, 0.5, 0.25], ["Ga", "2d", 0, 0.5, 0.75], ["Ga", "4e", 0, 0, 0.3856]], "relaxed_in": "r²SCAN", "starting_structure": "a guess, made by putting other elements into another crystal's structure, and relaxing or resizing it with learned potentials"}, "values": {"sites": {"La": {"Vzz_1e21_V_per_m2": 4.84, "asymmetry": 0.0, "isotope": "139La", "quadrupole_coupling_size_MHz": 24.1, "highest_NQR_line_MHz": 5.17}, "Ag": {"Vzz_1e21_V_per_m2": -6.76, "asymmetry": 0.0}, "Ga1": {"Vzz_1e21_V_per_m2": -5.0, "asymmetry": 0.0, "Vzz_axis": "along c", "isotope": "69Ga", "quadrupole_coupling_size_MHz": 20.7, "highest_NQR_line_MHz": 10.3}, "Ga2": {"Vzz_1e21_V_per_m2": -2.34, "asymmetry": 0.25, "Vzz_axis": "at right angles to c", "isotope": "69Ga", "quadrupole_coupling_size_MHz": 9.67, "highest_NQR_line_MHz": 4.88}}}, "ground_state": {"method": "r²SCAN", "program": "dft", "energy_above_hull_meV_per_atom": 0, "magnetic_order": "none"}, "notes_on_the_results": {"notes": ["By Löwdin's projections, Ga1's p orbital along the axis of Vzz holds 0.79 electrons, and the two across it 0.73 each on average; Ga2's p orbital along the axis of Vzz holds 0.90 electrons, and the two across it 0.75 each on average. These counts move charge from anions to cations, so they compare only between sites with like neighbours, and to about 0.03 electron. In our tests an imbalance of under 0.2 electron followed the gradient poorly.", "At La and Ag, a coarser mesh of k-points may change the gradient by up to a quarter, or by 0.04 × 10²¹ V/m² where it is small.", "The remaining notes are on the crystal's structure and ground state.", "Learned potentials relaxed some other structures of this formula and put them higher, and DFT didn't calculate them, so one may still be lower."]}, "run_times": {"this_property": ["r²SCAN single point with electric field gradients, 2 runs (5 atoms): 25 s (1,944 k-points) and 43 s (4,000 k-points) on 4 vCPUs (AMD EPYC).", "r²SCAN single point (5 atoms, 864 k-points): 16 s on 4 vCPUs (AMD EPYC).", "Together these used 5.6 vCPU-minutes."]}}